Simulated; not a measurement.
{"formula": "K4Au6S5", "space_group": "P-62c", "property": "electronic permittivity and Born charges", "method": {"name": "HSE06 perturbation theory, with the ions held, on the structure from r²SCAN+rVV10", "program": "dft", "known_error": "In our tests of HSE06 on 19 crystals without moments, the electronic permittivity was typically 2% from the measured one, and at worst 35% too low."}, "notes": ["The indices and the reflectance, at normal incidence, hold well below the gap and above the vibrations, and the polarisability is by Clausius and Mossotti's relation. A single permittivity is a mean over directions, and the single index and the reflectance follow from the mean electronic permittivity. The principal indices are listed lowest first, and the birefringence is their spread.", "Tensors have x along a and y in the plane of a and b, and a Born tensor is that of the atom at its site's listed position, with a row for each direction of the field. An element's sites are numbered in the structure's order.", "The structure's stability wasn't tested in HSE06.", "The values leave out spin–orbit coupling.", "The remaining notes are on the crystal's structure and ground state.", "The gap in r²SCAN+rVV10 is typically 20 to 30% too narrow, by our tests.", "With spin–orbit coupling a gap in r²SCAN+rVV10 is usually too narrow, so it needn't be nearer the real one than the gap without."], "caution": "Some of these results are doubtful; see the notes after them.", "values": {"electronic_permittivity": 4.69, "refractive_index": 2.17, "principal_refractive_indices": [2.111, 2.111, 2.273], "birefringence": 0.162, "reflectance_below_the_gap": 0.136, "electronic_polarisability_Å3_per_formula_unit": 51.0, "electronic_permittivity_tensor": [[4.46, 0, 0], [0, 4.46, 0], [0, 0, 5.17]], "born_charges_e": [{"site": "K1", "mean": 1.51, "tensor": [[1.54, 0, 0], [0, 1.54, 0], [0, 0, 1.45]]}, {"site": "K2", "mean": 1.25, "tensor": [[1.45, 0.1, 0], [0.24, 1.06, 0], [0, 0, 1.24]]}, {"site": "Au", "mean": 0.15, "tensor": [[0.55, -0.15, -0.45], [-0.08, -0.47, 0.26], [-0.53, 0.3, 0.37]]}, {"site": "S1", "mean": -1.0, "tensor": [[-0.98, 0.12, 0], [-0.12, -0.98, 0], [0, 0, -1.05]]}, {"site": "S2", "mean": -1.39, "tensor": [[-1.42, -0.01, 0], [-0.04, -0.98, 0], [0, 0, -1.76]]}]}, "structure": {"cell": {"a": 9.542, "c": 9.824}, "sites": [["K", "2a", 0, 0, 0], ["K", "6h", 0.0653, 0.4188, 0.25], ["Au", "12i", 0.1636, 0.717, 0.584], ["S", "4f", "1/3", "2/3", 0.0526], ["S", "6h", 0.2538, 0.2261, 0.25]], "relaxed_in": "r²SCAN+rVV10", "starting_structure": "a measured one from the Crystallography Open Database"}, "ground_state": {"method": "r²SCAN+rVV10", "program": "dft", "energy_above_hull_meV_per_atom": 0, "magnetic_order": "none"}, "notes_on_the_results": {"notes": ["Those differ slightly, which adds to the error of any difference between the runs, and can by itself fail a check.", "The field's k-mesh was a little too coarse. So HSE06's response is corrected by two thirds of the change that r²SCAN shows from that mesh to a converged one, since HSE06's electronic permittivity changed by about that share in our tests. Uncorrected, the mean electronic permittivity is 4.64.", "The remaining notes are on the crystal's structure and ground state.", "Learned potentials relaxed some other structures of this formula and put them higher, and DFT didn't calculate them, so one may still be lower.", "The ground state's band edges weren't searched for again with spin–orbit coupling, so its gap with that may be too wide."]}, "run_times": {"this_property": ["HSE06 single point (30 atoms, 2×2×2 k-mesh): 19 s on 16 vCPUs (AMD EPYC).", "HSE06 DFPT permittivity and Born charges with their ground state (30 atoms, 2×2×2 k-mesh): 9.7 min on 32 vCPUs (AMD EPYC).", "r²SCAN DFPT permittivity and Born charges with their ground state (30 atoms, 2×2×2 k-mesh): 3.1 min on 16 vCPUs (Intel Xeon).", "r²SCAN DFPT permittivity and Born charges with their ground state (30 atoms, 3×3×3 k-mesh, further k-points of its own for the field's response): 7 s on one H100 GPU.", "Together these used 6.1 vCPU-hours and 7 s of an H100."]}}